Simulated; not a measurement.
{"material": "monolayer TiS₃ on Cr(100)", "family": "contacts to monolayer semiconductors", "design": {"channel": "TiS3", "contact": "Cr", "face": "(100)"}, "system": "monolayer TiS₃ on Cr(100)", "channel": "TiS₃", "contact": "Cr", "contact_structure": "bcc", "contact_face": "(100)", "method": "One unstrained sheet on a slab of the contact, relaxed in r²SCAN+rVV10 by our DFT code, with 0.1 eV of Gaussian smearing, from a structure that the learned potential PET-MAD had chosen and relaxed. The free sheet's HSE06 band edges, with spin–orbit shifts from r²SCAN in VASP, are placed by the electrostatic potential at the sheet's innermost atoms. The values are the cells' weighted mean.", "check_against_measurements": {"summary": "Against published spectra of 18 monolayers on clean conductors (such as those of Bruix et al.), hole barriers were 0.20 eV off (root mean square, and 0.64 at worst), and the change from one channel to another 0.13 eV off, while three monolayer transistors' electron barriers (Xing et al. and Liu et al.) were 0.16 to 0.63 eV under the calculated ones. The change from one contact to another is much less sure: in those spectra it was 0.23 eV off, no better than predicting no change (0.20), and in devices, mostly of thicker flakes that were calculated as one sheet, it was 0.34 eV off against 0.42, a gain that rests on one laboratory's series, with only 5 of 14 large calculated changes measured at half their size or more. One more measured contact gave no result, as its relaxation didn't settle. A later comparison, with one spectrum each of MoSSe, WSSe, PtTe₂, phosphorene, arsenene and PbI₂ (such as that of Sakano et al.), was worse: their hole barriers were 0.38 eV off (0.73 for phosphorene), and a change of channel 0.41 eV, against 0.73 for predicting none. Beyond those, only the dichalcogenides of Mo and W, PtSe₂, InSe and GaSe were compared. The other properties, the metallic compounds and most of the other contacts weren't.", "properties": {"electron barrier": {"bar": "missed, with an error of 0.23 eV in a change of contact in spectra, against 0.20 for predicting no change, though it met the bar in devices and, over all the spectra, for a change of channel", "least_change_taken_as_resolved": "0.45 eV"}, "hole barrier": {"bar": "missed, with an error of 0.23 eV in a change of contact in spectra, against 0.20 for predicting no change, though it met the bar in devices and, over all the spectra, for a change of channel", "least_change_taken_as_resolved": "0.45 eV"}}, "failed": {"a barrier's change between two contacts, against spectra": "an error in a change of 0.23 eV, against a bar of 0.40 and 0.20 for predicting no change, though it beat that against devices"}}, "limits": "This is an ideal, clean and static contact to an undoped sheet, unlike a metal that is evaporated straight onto one. The free sheet's edges are moved rigidly, which leaves out the contact's screening of the gap and the mixing of their states. Barriers read from transistors can be far lower. Only pure Fe, Co and Ni have spin, and no charge density wave is looked for, though a contact's free top layer can relax into one. The sheet can shift one thin slab's work function by up to about 0.3 eV.", "caution": "Some of these results are doubtful; see the notes after them.", "definitions": "The electron barrier is the sheet's conduction edge less the Fermi level, and the hole barrier the Fermi level less its valence edge. The spacing is between the two facing planes of atoms. The work of separation parts the two without letting either relax.", "free_sheet": {"structure": "ZrSe₃ type", "lattice_A": [3.401, 5.006], "ionisation_energy_eV": 5.817, "electron_affinity_eV": 4.702}, "values": {"electron_barrier_eV": 0.01, "hole_barrier_eV": 1.105, "work_function_of_slab_underside_eV": 4.156, "vacuum_level_change_on_adding_sheet_eV": 0.741, "rigid_work_of_separation_J_per_m2": 6.662, "spacing_between_outer_planes_A": 1.423}, "cells": [{"contact_thickness": "6 planes", "contact_strains": [0.0025, -0.0163], "area_A2": 102.15, "weight": 0.5, "values": {"electron_barrier_eV": -0.003, "hole_barrier_eV": 1.118, "work_function_of_slab_underside_eV": 4.141, "vacuum_level_change_on_adding_sheet_eV": 0.743, "rigid_work_of_separation_J_per_m2": 6.647, "spacing_between_outer_planes_A": 1.433}, "largest_force_eV_per_A": 0.015, "structure_from_learned_potential": {"cell_A": [[0.0, 10.012, 0.0], [-10.203, 0.0, 0.0], [0.0, 0.0, 28.429]], "symbols": ["Ti", "Ti", "S", "S", "S", "S", "S", "S", "Ti", "Ti", "S", "S", "S", "S", "S", "S", "Ti", "Ti", "S", "S", "S", "S", "S", "S", "Ti", "Ti", "S", "S", "S", "S", "S", "S", "Ti", "Ti", "S", "S", "S", "S", "S", "S", "Ti", "Ti", "S", "S", "S", "S", "S", "S", "Cr", "Cr", "Cr", "Cr", "Cr", "Cr", "Cr", "Cr", "Cr", "Cr", "Cr", "Cr", "Cr", "Cr", "Cr", "Cr", "Cr", "Cr", "Cr", "Cr", "Cr", "Cr", "Cr", "Cr", "Cr", "Cr", "Cr", "Cr", "Cr", "Cr", "Cr", "Cr", "Cr", "Cr", "Cr", "Cr", "Cr", "Cr", "Cr", "Cr", "Cr", "Cr", "Cr", "Cr", "Cr", "Cr", "Cr", "Cr", "Cr", "Cr", "Cr", "Cr", "Cr", "Cr", "Cr", "Cr", "Cr", "Cr", "Cr", "Cr", "Cr", "Cr", "Cr", "Cr", "Cr", "Cr", "Cr", "Cr", "Cr", "Cr", "Cr", "Cr", "Cr", "Cr", "Cr", "Cr", "Cr", "Cr"], "positions_A": [[-11.817, 6.513, 19.845], [-10.163, 9.01, 17.279], [-9.889, 7.836, 15.14], [-10.138, 7.517, 21.37], [-12.176, 9.723, 15.369], [-10.099, 10.457, 21.375], [-11.877, 8.968, 18.93], [-10.128, 6.558, 18.049], [-11.812, 11.489, 19.929], [-10.186, 13.792, 17.091], [-10.539, 12.197, 15.133], [-10.093, 12.494, 21.388], [-11.901, 14.905, 15.776], [-10.138, 15.494, 21.33], [-11.74, 13.966, 18.986], [-10.13, 11.451, 18.046], [-8.444, 6.504, 19.86], [-6.654, 9.038, 17.381], [-6.778, 7.569, 15.608], [-6.744, 7.491, 21.382], [-8.229, 10.243, 15.418], [-6.727, 10.491, 21.358], [-8.466, 9.009, 18.958], [-6.689, 6.462, 18.165], [-8.418, 11.498, 19.86], [-6.835, 14.017, 17.212], [-6.67, 12.655, 15.084], [-6.739, 12.527, 21.367], [-8.531, 15.048, 15.765], [-6.759, 15.468, 21.39], [-8.501, 13.97, 18.9], [-6.709, 11.546, 18.078], [-5.03, 6.465, 19.928], [-3.402, 8.821, 17.201], [-3.558, 7.38, 15.1], [-3.309, 7.488, 21.375], [-5.046, 10.037, 15.861], [-3.317, 10.497, 21.429], [-4.987, 8.975, 19.039], [-3.358, 6.455, 18.075], [-5.012, 11.523, 19.899], [-3.253, 13.924, 17.404], [-3.552, 12.438, 15.625], [-3.312, 12.531, 21.398], [-5.144, 14.994, 15.192], [-3.3, 15.464, 21.363], [-5.09, 14.001, 18.943], [-3.272, 11.467, 18.197], [-6.27, 0.686, 13.976], [-8.583, 2.102, 13.957], [0.011, -0.021, 14.326], [-2.307, 1.556, 13.991], [-4.704, 3.121, 13.91], [-7.106, 4.541, 13.98], [-9.35, 6.074, 13.85], [-0.81, 3.948, 13.859], [-3.106, 5.445, 13.993], [-5.508, 6.894, 13.949], [-7.904, 8.49, 13.957], [-1.621, 7.879, 13.942], [-3.912, 9.304, 13.993], [-8.244, 0.39, 12.538], [-0.401, 1.901, 12.563], [-1.962, 9.639, 12.547], [-4.306, 1.151, 12.542], [-6.668, 2.677, 12.539], [-9.045, 4.201, 12.534], [-1.157, 5.806, 12.538], [-2.721, 3.492, 12.552], [-5.104, 5.015, 12.543], [-7.488, 6.516, 12.542], [-9.817, 8.118, 12.548], [-3.546, 7.325, 12.552], [-5.899, 8.856, 12.547], [0.0, 0.0, 11.102], [-2.355, 1.54, 11.102], [-3.924, 9.242, 11.102], [-6.279, 0.77, 11.102], [-8.634, 2.31, 11.102], [-0.785, 3.851, 11.102], [-3.139, 5.391, 11.102], [-4.709, 3.081, 11.102], [-7.064, 4.621, 11.102], [-9.418, 6.161, 11.102], [-1.57, 7.702, 11.102], [-5.494, 6.931, 11.102], [-7.849, 8.472, 11.102], [-1.962, 9.627, 9.727], [-4.317, 1.155, 9.727], [-5.886, 8.857, 9.727], [-8.241, 0.385, 9.727], [-0.392, 1.925, 9.727], [-2.747, 3.466, 9.727], [-5.102, 5.006, 9.727], [-6.671, 2.696, 9.727], [-9.026, 4.236, 9.727], [-1.177, 5.776, 9.727], [-3.532, 7.316, 9.727], [-7.456, 6.546, 9.727], [-9.811, 8.087, 9.727], [-3.924, 9.242, 8.18], [-6.279, 0.77, 8.18], [-7.849, 8.472, 8.18], [0.0, 0.0, 8.18], [-2.355, 1.54, 8.18], [-4.709, 3.081, 8.18], [-7.064, 4.621, 8.18], [-8.634, 2.31, 8.18], [-0.785, 3.851, 8.18], [-3.139, 5.391, 8.18], [-5.494, 6.931, 8.18], [-9.418, 6.161, 8.18], [-1.57, 7.702, 8.18], [-5.886, 8.857, 7.0], [-8.241, 0.385, 7.0], [-9.811, 8.087, 7.0], [-1.962, 9.627, 7.0], [-4.317, 1.155, 7.0], [-6.671, 2.696, 7.0], [-9.026, 4.236, 7.0], [-0.392, 1.925, 7.0], [-2.747, 3.466, 7.0], [-5.102, 5.006, 7.0], [-7.456, 6.546, 7.0], [-1.177, 5.776, 7.0], [-3.532, 7.316, 7.0]]}, "structure_after_dft": {"cell_A": [[0.0, 10.012, 0.0], [-10.203, 0.0, 0.0], [0.0, 0.0, 28.429]], "symbols": ["Ti", "Ti", "S", "S", "S", "S", "S", "S", "Ti", "Ti", "S", "S", "S", "S", "S", "S", "Ti", "Ti", "S", "S", "S", "S", "S", "S", "Ti", "Ti", "S", "S", "S", "S", "S", "S", "Ti", "Ti", "S", "S", "S", "S", "S", "S", "Ti", "Ti", "S", "S", "S", "S", "S", "S", "Cr", "Cr", "Cr", "Cr", "Cr", "Cr", "Cr", "Cr", "Cr", "Cr", "Cr", "Cr", "Cr", "Cr", "Cr", "Cr", "Cr", "Cr", "Cr", "Cr", "Cr", "Cr", "Cr", "Cr", "Cr", "Cr", "Cr", "Cr", "Cr", "Cr", "Cr", "Cr", "Cr", "Cr", "Cr", "Cr", "Cr", "Cr", "Cr", "Cr", "Cr", "Cr", "Cr", "Cr", "Cr", "Cr", "Cr", "Cr", "Cr", "Cr", "Cr", "Cr", "Cr", "Cr", "Cr", "Cr", "Cr", "Cr", "Cr", "Cr", "Cr", "Cr", "Cr", "Cr", "Cr", "Cr", "Cr", "Cr", "Cr", "Cr", "Cr", "Cr", "Cr", "Cr", "Cr", "Cr", "Cr", "Cr"], "positions_A": [[-11.834, 6.43, 19.78], [-10.262, 9.014, 17.159], [-9.825, 7.835, 15.091], [-10.15, 7.443, 21.31], [-12.151, 9.742, 15.345], [-10.1, 10.386, 21.31], [-11.902, 8.9, 18.879], [-10.15, 6.488, 17.989], [-11.82, 11.422, 19.872], [-10.181, 13.799, 17.022], [-10.595, 12.172, 15.095], [-10.102, 12.423, 21.359], [-11.906, 14.892, 15.77], [-10.148, 15.422, 21.266], [-11.757, 13.909, 18.945], [-10.144, 11.422, 17.987], [-8.455, 6.432, 19.783], [-6.658, 9.078, 17.35], [-6.783, 7.573, 15.64], [-6.773, 7.448, 21.323], [-8.246, 10.27, 15.336], [-6.74, 10.432, 21.308], [-8.516, 8.953, 18.86], [-6.683, 6.385, 18.141], [-8.436, 11.444, 19.797], [-6.85, 14.009, 17.163], [-6.648, 12.643, 15.08], [-6.744, 12.466, 21.312], [-8.507, 15.067, 15.758], [-6.783, 15.427, 21.387], [-8.517, 13.928, 18.86], [-6.73, 11.517, 18.032], [-5.046, 6.392, 19.9], [-3.397, 8.822, 17.122], [-3.583, 7.366, 15.096], [-3.315, 7.422, 21.342], [-5.053, 10.05, 15.834], [-3.322, 10.427, 21.386], [-4.991, 8.916, 18.997], [-3.384, 6.405, 18.031], [-5.015, 11.456, 19.839], [-3.279, 13.92, 17.352], [-3.586, 12.412, 15.629], [-3.324, 12.461, 21.356], [-5.146, 14.994, 15.164], [-3.294, 15.398, 21.33], [-5.099, 13.944, 18.924], [-3.275, 11.408, 18.155], [-6.259, 0.717, 13.964], [-8.584, 2.171, 14.003], [-0.005, -0.011, 14.256], [-2.375, 1.528, 13.96], [-4.704, 3.106, 13.886], [-7.098, 4.543, 13.974], [-9.345, 6.078, 13.849], [-0.808, 3.931, 13.85], [-3.131, 5.423, 14.0], [-5.52, 6.924, 13.94], [-7.852, 8.498, 13.92], [-1.616, 7.839, 14.013], [-3.912, 9.281, 14.001], [-8.231, 0.398, 12.577], [-0.411, 1.916, 12.588], [-1.966, 9.619, 12.567], [-4.306, 1.155, 12.538], [-6.673, 2.681, 12.552], [-9.049, 4.189, 12.531], [-1.154, 5.819, 12.544], [-2.717, 3.5, 12.544], [-5.097, 5.017, 12.573], [-7.492, 6.508, 12.54], [-9.804, 8.107, 12.573], [-3.54, 7.328, 12.578], [-5.9, 8.845, 12.535], [0.0, 0.0, 11.119], [-2.355, 1.54, 11.119], [-3.924, 9.242, 11.119], [-6.279, 0.77, 11.119], [-8.634, 2.31, 11.119], [-0.785, 3.851, 11.119], [-3.139, 5.391, 11.119], [-4.709, 3.081, 11.119], [-7.064, 4.621, 11.119], [-9.418, 6.161, 11.119], [-1.57, 7.702, 11.119], [-5.494, 6.931, 11.119], [-7.849, 8.472, 11.119], [-1.962, 9.627, 9.759], [-4.317, 1.155, 9.759], [-5.886, 8.857, 9.759], [-8.241, 0.385, 9.759], [-0.392, 1.925, 9.759], [-2.747, 3.466, 9.759], [-5.102, 5.006, 9.759], [-6.671, 2.696, 9.759], [-9.026, 4.236, 9.759], [-1.177, 5.776, 9.759], [-3.532, 7.316, 9.759], [-7.456, 6.546, 9.759], [-9.811, 8.087, 9.759], [-3.924, 9.242, 8.266], [-6.279, 0.77, 8.266], [-7.849, 8.472, 8.266], [0.0, 0.0, 8.266], [-2.355, 1.54, 8.266], [-4.709, 3.081, 8.266], [-7.064, 4.621, 8.266], [-8.634, 2.31, 8.266], [-0.785, 3.851, 8.266], [-3.139, 5.391, 8.266], [-5.494, 6.931, 8.266], [-9.418, 6.161, 8.266], [-1.57, 7.702, 8.266], [-5.886, 8.857, 7.02], [-8.241, 0.385, 7.02], [-9.811, 8.087, 7.02], [-1.962, 9.627, 7.02], [-4.317, 1.155, 7.02], [-6.671, 2.696, 7.02], [-9.026, 4.236, 7.02], [-0.392, 1.925, 7.02], [-2.747, 3.466, 7.02], [-5.102, 5.006, 7.02], [-7.456, 6.546, 7.02], [-1.177, 5.776, 7.02], [-3.532, 7.316, 7.02]]}}, {"contact_thickness": "7 planes", "contact_strains": [0.0025, -0.0163], "area_A2": 102.15, "weight": 0.5, "values": {"electron_barrier_eV": 0.023, "hole_barrier_eV": 1.092, "work_function_of_slab_underside_eV": 4.171, "vacuum_level_change_on_adding_sheet_eV": 0.738, "rigid_work_of_separation_J_per_m2": 6.678, "spacing_between_outer_planes_A": 1.413}, "largest_force_eV_per_A": 0.028, "structure_from_learned_potential": {"cell_A": [[0.0, 10.012, 0.0], [-10.203, 0.0, 0.0], [0.0, 0.0, 29.853]], "symbols": ["Ti", "Ti", "S", "S", "S", "S", "S", "S", "Ti", "Ti", "S", "S", "S", "S", "S", "S", "Ti", "Ti", "S", "S", "S", "S", "S", "S", "Ti", "Ti", "S", "S", "S", "S", "S", "S", "Ti", "Ti", "S", "S", "S", "S", "S", "S", "Ti", "Ti", "S", "S", "S", "S", "S", "S", "Cr", "Cr", "Cr", "Cr", "Cr", "Cr", "Cr", "Cr", "Cr", "Cr", "Cr", "Cr", "Cr", "Cr", "Cr", "Cr", "Cr", "Cr", "Cr", "Cr", "Cr", "Cr", "Cr", "Cr", "Cr", "Cr", "Cr", "Cr", "Cr", "Cr", "Cr", "Cr", "Cr", "Cr", "Cr", "Cr", "Cr", "Cr", "Cr", "Cr", "Cr", "Cr", "Cr", "Cr", "Cr", "Cr", "Cr", "Cr", "Cr", "Cr", "Cr", "Cr", "Cr", "Cr", "Cr", "Cr", "Cr", "Cr", "Cr", "Cr", "Cr", "Cr", "Cr", "Cr", "Cr", "Cr", "Cr", "Cr", "Cr", "Cr", "Cr", "Cr", "Cr", "Cr", "Cr", "Cr", "Cr", "Cr", "Cr", "Cr", "Cr", "Cr", "Cr", "Cr", "Cr", "Cr", "Cr", "Cr", "Cr", "Cr", "Cr"], "positions_A": [[-9.223, 0.348, 21.282], [-7.432, 2.874, 18.81], [-7.564, 1.409, 17.033], [-7.524, 1.335, 22.807], [-9.022, 4.086, 16.849], [-7.509, 4.332, 22.786], [-9.246, 2.851, 20.382], [-7.466, 0.303, 19.59], [-9.199, 5.34, 21.284], [-7.61, 7.85, 18.638], [-7.449, 6.494, 16.502], [-7.52, 6.368, 22.794], [-9.307, 8.886, 17.196], [-7.542, 9.312, 22.818], [-9.28, 7.809, 20.322], [-7.488, 5.385, 19.504], [-5.809, 0.306, 21.356], [-4.182, 2.656, 18.626], [-4.348, 1.223, 16.522], [-4.086, 1.33, 22.799], [-5.828, 3.878, 17.289], [-4.094, 4.339, 22.853], [-5.765, 2.814, 20.466], [-4.139, 0.294, 19.5], [-5.792, 5.364, 21.327], [-4.036, 7.767, 18.83], [-4.331, 6.28, 17.049], [-4.093, 6.374, 22.823], [-5.927, 8.833, 16.621], [-4.076, 9.306, 22.789], [-5.87, 7.841, 20.373], [-4.055, 5.31, 19.621], [-2.393, 0.355, 21.266], [-0.735, 2.85, 18.694], [-0.469, 1.677, 16.548], [-0.715, 1.359, 22.791], [-2.756, 3.563, 16.787], [-0.678, 4.3, 22.797], [-2.45, 2.809, 20.348], [-0.703, 0.402, 19.469], [-2.39, 5.332, 21.35], [-0.765, 7.625, 18.513], [-1.123, 6.039, 16.545], [-0.671, 6.337, 22.809], [-2.478, 8.751, 17.204], [-0.714, 9.336, 22.749], [-2.316, 7.806, 20.408], [-0.708, 5.292, 19.467], [-6.293, 0.73, 15.382], [-8.688, 2.333, 15.39], [0.074, -0.1, 15.289], [-2.412, 1.712, 15.372], [-4.692, 3.149, 15.431], [-7.061, 4.529, 15.421], [-9.362, 5.956, 15.392], [-0.774, 3.834, 15.738], [-3.092, 5.409, 15.425], [-5.488, 6.976, 15.341], [-7.887, 8.396, 15.417], [-1.591, 7.813, 15.293], [-3.892, 9.295, 15.435], [-8.269, 0.356, 13.951], [-0.397, 1.955, 13.95], [-1.945, 9.657, 13.944], [-4.332, 1.164, 13.955], [-6.684, 2.696, 13.953], [-9.029, 4.244, 13.943], [-1.186, 5.756, 13.964], [-2.747, 3.475, 13.951], [-5.09, 5.003, 13.947], [-7.452, 6.53, 13.943], [-9.826, 8.053, 13.94], [-3.507, 7.344, 13.959], [-5.888, 8.867, 13.946], [0.0, 0.0, 12.555], [-2.355, 1.54, 12.555], [-3.924, 9.242, 12.555], [-6.279, 0.77, 12.555], [-8.634, 2.31, 12.555], [-0.785, 3.851, 12.555], [-3.139, 5.391, 12.555], [-4.709, 3.081, 12.555], [-7.064, 4.621, 12.555], [-9.418, 6.161, 12.555], [-1.57, 7.702, 12.555], [-5.494, 6.931, 12.555], [-7.849, 8.472, 12.555], [-1.962, 9.627, 11.103], [-4.317, 1.155, 11.103], [-5.886, 8.857, 11.103], [-8.241, 0.385, 11.103], [-0.392, 1.925, 11.103], [-2.747, 3.466, 11.103], [-5.102, 5.006, 11.103], [-6.671, 2.696, 11.103], [-9.026, 4.236, 11.103], [-1.177, 5.776, 11.103], [-3.532, 7.316, 11.103], [-7.456, 6.546, 11.103], [-9.811, 8.087, 11.103], [-3.924, 9.242, 9.723], [-6.279, 0.77, 9.723], [-7.849, 8.472, 9.723], [0.0, 0.0, 9.723], [-2.355, 1.54, 9.723], [-4.709, 3.081, 9.723], [-7.064, 4.621, 9.723], [-8.634, 2.31, 9.723], [-0.785, 3.851, 9.723], [-3.139, 5.391, 9.723], [-5.494, 6.931, 9.723], [-9.418, 6.161, 9.723], [-1.57, 7.702, 9.723], [-5.886, 8.857, 8.183], [-8.241, 0.385, 8.183], [-9.811, 8.087, 8.183], [-1.962, 9.627, 8.183], [-4.317, 1.155, 8.183], [-6.671, 2.696, 8.183], [-9.026, 4.236, 8.183], [-0.392, 1.925, 8.183], [-2.747, 3.466, 8.183], [-5.102, 5.006, 8.183], [-7.456, 6.546, 8.183], [-1.177, 5.776, 8.183], [-3.532, 7.316, 8.183], [-7.849, 8.472, 7.0], [0.0, 0.0, 7.0], [-1.57, 7.702, 7.0], [-3.924, 9.242, 7.0], [-6.279, 0.77, 7.0], [-8.634, 2.31, 7.0], [-0.785, 3.851, 7.0], [-2.355, 1.54, 7.0], [-4.709, 3.081, 7.0], [-7.064, 4.621, 7.0], [-9.418, 6.161, 7.0], [-3.139, 5.391, 7.0], [-5.494, 6.931, 7.0]]}, "structure_after_dft": {"cell_A": [[0.0, 10.012, 0.0], [-10.203, 0.0, 0.0], [0.0, 0.0, 29.853]], "symbols": ["Ti", "Ti", "S", "S", "S", "S", "S", "S", "Ti", "Ti", "S", "S", "S", "S", "S", "S", "Ti", "Ti", "S", "S", "S", "S", "S", "S", "Ti", "Ti", "S", "S", "S", "S", "S", "S", "Ti", "Ti", "S", "S", "S", "S", "S", "S", "Ti", "Ti", "S", "S", "S", "S", "S", "S", "Cr", "Cr", "Cr", "Cr", "Cr", "Cr", "Cr", "Cr", "Cr", "Cr", "Cr", "Cr", "Cr", "Cr", "Cr", "Cr", "Cr", "Cr", "Cr", "Cr", "Cr", "Cr", "Cr", "Cr", "Cr", "Cr", "Cr", "Cr", "Cr", "Cr", "Cr", "Cr", "Cr", "Cr", "Cr", "Cr", "Cr", "Cr", "Cr", "Cr", "Cr", "Cr", "Cr", "Cr", "Cr", "Cr", "Cr", "Cr", "Cr", "Cr", "Cr", "Cr", "Cr", "Cr", "Cr", "Cr", "Cr", "Cr", "Cr", "Cr", "Cr", "Cr", "Cr", "Cr", "Cr", "Cr", "Cr", "Cr", "Cr", "Cr", "Cr", "Cr", "Cr", "Cr", "Cr", "Cr", "Cr", "Cr", "Cr", "Cr", "Cr", "Cr", "Cr", "Cr", "Cr", "Cr", "Cr", "Cr", "Cr", "Cr", "Cr"], "positions_A": [[-9.337, 0.163, 21.213], [-7.666, 3.191, 18.441], [-7.453, 1.37, 17.14], [-7.671, 1.221, 22.706], [-9.109, 4.167, 16.793], [-7.627, 4.208, 22.707], [-9.325, 2.739, 20.185], [-7.606, 0.02, 19.586], [-9.321, 5.228, 21.196], [-7.718, 7.784, 18.657], [-7.439, 6.483, 16.52], [-7.634, 6.243, 22.727], [-9.344, 8.851, 17.187], [-7.672, 9.201, 22.858], [-9.419, 7.698, 20.331], [-7.588, 5.415, 19.459], [-5.966, 0.155, 21.298], [-4.32, 2.642, 18.617], [-4.365, 1.224, 16.53], [-4.24, 1.243, 22.717], [-5.782, 3.983, 17.219], [-4.198, 4.189, 22.809], [-6.018, 2.707, 20.297], [-4.283, 0.214, 19.451], [-5.893, 5.227, 21.267], [-4.148, 7.775, 18.76], [-4.365, 6.25, 17.043], [-4.211, 6.225, 22.781], [-5.938, 8.815, 16.62], [-4.195, 9.218, 22.756], [-5.932, 7.72, 20.379], [-4.162, 5.186, 19.584], [-2.526, 0.224, 21.208], [-0.896, 2.837, 18.563], [-0.394, 1.67, 16.512], [-0.832, 1.228, 22.727], [-2.733, 3.568, 16.805], [-0.767, 4.141, 22.686], [-2.565, 2.689, 20.292], [-0.833, 0.251, 19.42], [-2.503, 5.196, 21.292], [-0.855, 7.655, 18.489], [-1.195, 6.018, 16.457], [-0.78, 6.176, 22.787], [-2.538, 8.727, 17.204], [-0.856, 9.204, 22.696], [-2.457, 7.706, 20.385], [-0.844, 5.239, 19.394], [-6.302, 0.737, 15.38], [-8.583, 2.354, 15.463], [0.105, -0.104, 15.296], [-2.413, 1.692, 15.46], [-4.676, 3.15, 15.436], [-7.081, 4.509, 15.483], [-9.353, 6.022, 15.434], [-0.811, 3.825, 15.65], [-3.179, 5.364, 15.397], [-5.51, 6.96, 15.313], [-7.886, 8.385, 15.433], [-1.606, 7.842, 15.301], [-3.933, 9.284, 15.456], [-8.265, 0.354, 13.949], [-0.374, 1.938, 13.983], [-1.944, 9.676, 13.941], [-4.327, 1.164, 13.975], [-6.69, 2.688, 13.953], [-9.036, 4.246, 13.957], [-1.203, 5.783, 13.979], [-2.741, 3.454, 13.943], [-5.085, 5.006, 13.937], [-7.458, 6.528, 13.944], [-9.825, 8.045, 13.917], [-3.507, 7.353, 13.946], [-5.883, 8.861, 13.964], [0.0, 0.0, 12.567], [-2.355, 1.54, 12.567], [-3.924, 9.242, 12.567], [-6.279, 0.77, 12.567], [-8.634, 2.31, 12.567], [-0.785, 3.851, 12.567], [-3.139, 5.391, 12.567], [-4.709, 3.081, 12.567], [-7.064, 4.621, 12.567], [-9.418, 6.161, 12.567], [-1.57, 7.702, 12.567], [-5.494, 6.931, 12.567], [-7.849, 8.472, 12.567], [-1.962, 9.627, 11.138], [-4.317, 1.155, 11.138], [-5.886, 8.857, 11.138], [-8.241, 0.385, 11.138], [-0.392, 1.925, 11.138], [-2.747, 3.466, 11.138], [-5.102, 5.006, 11.138], [-6.671, 2.696, 11.138], [-9.026, 4.236, 11.138], [-1.177, 5.776, 11.138], [-3.532, 7.316, 11.138], [-7.456, 6.546, 11.138], [-9.811, 8.087, 11.138], [-3.924, 9.242, 9.756], [-6.279, 0.77, 9.756], [-7.849, 8.472, 9.756], [0.0, 0.0, 9.756], [-2.355, 1.54, 9.756], [-4.709, 3.081, 9.756], [-7.064, 4.621, 9.756], [-8.634, 2.31, 9.756], [-0.785, 3.851, 9.756], [-3.139, 5.391, 9.756], [-5.494, 6.931, 9.756], [-9.418, 6.161, 9.756], [-1.57, 7.702, 9.756], [-5.886, 8.857, 8.274], [-8.241, 0.385, 8.274], [-9.811, 8.087, 8.274], [-1.962, 9.627, 8.274], [-4.317, 1.155, 8.274], [-6.671, 2.696, 8.274], [-9.026, 4.236, 8.274], [-0.392, 1.925, 8.274], [-2.747, 3.466, 8.274], [-5.102, 5.006, 8.274], [-7.456, 6.546, 8.274], [-1.177, 5.776, 8.274], [-3.532, 7.316, 8.274], [-7.849, 8.472, 7.021], [0.0, 0.0, 7.021], [-1.57, 7.702, 7.021], [-3.924, 9.242, 7.021], [-6.279, 0.77, 7.021], [-8.634, 2.31, 7.021], [-0.785, 3.851, 7.021], [-2.355, 1.54, 7.021], [-4.709, 3.081, 7.021], [-7.064, 4.621, 7.021], [-9.418, 6.161, 7.021], [-3.139, 5.391, 7.021], [-5.494, 6.931, 7.021]]}}], "notes_on_the_results": {"notes": ["in the first cell, the atoms of the sheet's lowest plane lie from 1.11 to 1.86 Å over the contact's top plane, and the barriers are means over places that differ by up to 0.12 eV", "in the second cell, the atoms of the sheet's lowest plane lie from 1.03 to 1.80 Å over the contact's top plane, and the barriers are means over places that differ by up to 0.26 eV", "in the slab's own method the sheet's conduction edge lies at −0.36 eV from the Fermi level, so with 0.1 eV of smearing electrons enter that band and hold the Fermi level there; the electron barrier uses HSE06's edge with its spin–orbit shift, which lies at +0.37 eV from that one", "a bond in the sheet has changed by over 10%, so the barriers only say where the free sheet's edges would lie"]}, "run_times": ["starting structure from the learned potential PET-MAD, 2 runs (126 to 139 atoms): 138 to 197 s each on 16 vCPUs (AMD EPYC).", "r²SCAN+rVV10 relaxation in our DFT code, 2 runs (126 to 139 atoms): 1,089 to 2,084 s each on 60 vCPUs (Intel Xeon).", "r²SCAN+rVV10 single point in our DFT code, 2 runs (126 to 139 atoms): 238 to 344 s each on 60 vCPUs (AMD EPYC, Intel Xeon).", "r²SCAN+rVV10 single points on the whole and its two parts in our DFT code, 2 runs (126 to 139 atoms): 345 to 381 s each on 60 vCPUs (AMD EPYC, Intel Xeon)."]}